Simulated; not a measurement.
{"formula": "CsF", "space_group": "Fm-3m", "property": "the elastic constants, and the bulk, shear and Young's moduli, in HSE06", "method": {"name": "small strains in HSE06, starting from the crystal as relaxed in HSE06", "program": "dft", "run_in": "HSE06", "as_run": ["The DFT code strained the relaxed crystal in HSE06. Its stresses are corrected for a coarse k-mesh by runs of r²SCAN."], "in_general": "The crystal is relaxed in HSE06, with D3 dispersion if its ground state is in HSE06+D3 or has layers, chains or molecules, and strained slightly along each independent direction, in its magnetic order. Each cell's atoms are relaxed on a coarse k-mesh, and r²SCAN's change of stress on a fine one corrects for that, except in magnetic, correlated or nearly gapless insulators. The moduli are Hill's means at 0 K. The DFT code relaxes the crystal and each strained cell's atoms, and gives the stresses. Our own scripts combine them and fit the constants."}, "notes": ["The DFT code strained the relaxed crystal in HSE06. Its stresses are corrected for a coarse k-mesh by runs of r²SCAN."], "values": {"bulk_modulus_in_HSE06_in_GPa": 22, "shear_modulus_in_HSE06_in_GPa": 10, "Young's_modulus_in_HSE06_in_GPa": 26}, "structure": {"cell": {"a": 6.073}, "sites": [["Cs", "4a", 0, 0, 0], ["F", "4b", 0.5, 0.5, 0.5]], "relaxed_in": "HSE06", "starting_structure": "a measured one from the Crystallography Open Database"}, "notes_on_the_results": {"notes": ["Elastic constants in GPa (atoms relaxed under strains of about 1%): C₁₁ = 40.4, C₁₂ = 13.1, C₄₄ = 8.1.", "A polycrystal, by Hill's mean: bulk modulus 22.2 GPa, shear modulus 10.0 GPa, Young's modulus 26.1 GPa, Poisson's ratio 0.30.", "Held at the hybrid's lattice and not its own, and with its atoms relaxed, r²SCAN gives a bulk modulus of 22.1 GPa and a shear modulus of 10.1 GPa."]}, "run_times": {"this_calculation": ["r²SCAN relaxation in a fixed cell for the elastic constants, 3 runs (2 atoms, 7×7×7 k-mesh, 1 step): 2 to 10 s each on 4 vCPUs, summing to 18 s.", "HSE06 relaxation in a fixed cell for the elastic constants, 2 runs (2 atoms, 4×4×4 k-mesh, 1 step): 4 to 5 s each on 16 vCPUs (Intel Xeon).", "r²SCAN single point for the elastic constants, 4 runs (2 atoms): from 2 s (4×4×4 k-mesh) to 2 s (7×7×7 k-mesh) on 4 vCPUs (AMD EPYC), summing to 8 s.", "Together these used 4.1 vCPU-minutes."]}}